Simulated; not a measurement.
{"formula": "La2Au4ZnSi3", "space_group": "P-4m2", "property": "relaxed structure and formation energy", "method": {"name": "r²SCAN", "program": "our DFT code", "known_error": "On alloys and other crystals with few anions or none in our tests, it missed measured formation enthalpies by 0.05 eV per atom and volumes by 1.5% on average. Its competing phases and elements may have used any of our builds. Put on one zero, their energies agreed within 0.13 meV per atom in nine of ten, but about one magnetic run in fifty ended in another state."}, "notes": ["A learned potential took the relaxation's first steps, and DFT finished it. No distortion of lower symmetry was looked for, except any that an order of spins or orbitals brings, so the crystal may be unstable against one.", "The values with spin–orbit coupling rest on a further run, with no atom moved. All the others leave it out. In our tests on six compounds, our DFT code and VASP differed by 0.01 eV per atom on average in the coupling's effect on the formation energy.", "The hull is built from a list of measured and predicted phases of these elements, in the same method. Most of those were relaxed by a learned potential and then loosely by DFT, which in a few left the potential's cell as it was.", "In our tests the cohesive energies of 22 transition metals missed by 0.4 eV per atom on average, and a compound carries its elements' errors in proportion.", "The states at the Fermi level are averaged over about 0.1 eV.", "A label such as Au1 counts that element's sites, in the structure's order.", "The formation energy is relative to double hcp La, fcc Au, hcp Zn and diamond Si.", "Our list of phases has no other structure of this formula, so none was compared."], "structure": {"cell": {"a": 4.372, "c": 10.355}, "sites": [["La", "2g", 0, 0.5, 0.2478], ["Au", "1a", 0, 0, 0], ["Au", "1b", 0.5, 0.5, 0], ["Au", "2g", 0, 0.5, 0.6294], ["Zn", "1c", 0.5, 0.5, 0.5], ["Si", "1d", 0, 0, 0.5], ["Si", "2g", 0, 0.5, 0.8667]], "relaxed_in": "r²SCAN", "before_relaxation": {"source": "a calculated one from the Alexandria database", "space_group": "P-4m2", "cell": {"a": 4.393, "c": 10.452}, "sites": [["La", "2g", 0, 0.5, 0.2462], ["Au", "1a", 0, 0, 0], ["Au", "1b", 0.5, 0.5, 0], ["Au", "2g", 0, 0.5, 0.6308], ["Zn", "1c", 0.5, 0.5, 0.5], ["Si", "1d", 0, 0, 0.5], ["Si", "2g", 0, 0.5, 0.8666]]}}, "values": {"formation_energy_eV_per_atom": -0.699, "energy_above_hull_meV_per_atom": 0, "cohesive_energy_eV_per_atom": 4.4, "band_gap_eV": 0.0, "states_at_fermi_level_per_eV_per_atom": 0.36, "unenhanced_sommerfeld_coefficient_mJ_per_K2_per_mol_of_atoms": 0.85, "density_g_per_cm3": 10.2, "volume_Å3_per_atom": 19.79, "magnetic_order": "none", "formation_energy_with_spin_orbit_eV_per_atom": -0.73, "band_gap_with_spin_orbit_eV": 0.0, "states_at_fermi_level_with_spin_orbit_per_eV_per_atom": 0.36, "dimensions_of_bonding": 3, "is_polar": false, "nearest_neighbours_Å": {"Au–Si": 2.46, "Au–Zn": 2.56, "La–Si": 3.31}, "neighbours": {"La": "6 Si (4 at 3.31 and 2 at 3.41 Å), 8 Au (4 at 3.34 and 4 at 3.37 Å) and 2 Zn at 3.41 Å [1 more Si at 3.95 Å]", "Au1 and Au2": "4 Si at 2.58 Å, 4 Au at 3.09 Å and 4 La at 3.37 Å", "Au3": "3 Si (1 at 2.46 and 2 at 2.56 Å), 2 Zn at 2.56 Å and 4 La at 3.34 Å", "Zn": "4 Au at 2.56 Å, 4 Si at 3.09 Å and 4 La at 3.41 Å", "Si1": "4 Au at 2.56 Å, 4 Zn at 3.09 Å and 4 La at 3.41 Å", "Si2": "5 Au (1 at 2.46 and 4 at 2.58 Å) and 4 La at 3.31 Å [1 more La at 3.95 Å]"}, "lowest_mixture_of_other_formulas": [{"formula": "LaAu2Si2", "space_group": "I4/mmm", "share_of_atoms": 0.559, "formation_energy_eV_per_atom": -0.693, "structure_is_from": "the Materials Project"}, {"formula": "La3Au4Si4", "space_group": "Immm", "share_of_atoms": 0.209, "formation_energy_eV_per_atom": -0.846, "structure_is_from": "OQMD"}, {"formula": "La2Au6Zn3", "space_group": "R-3c", "share_of_atoms": 0.131, "formation_energy_eV_per_atom": -0.661, "structure_is_by_analogy": true}, {"formula": "LaAu4Zn9", "space_group": "I4/mcm", "share_of_atoms": 0.1, "formation_energy_eV_per_atom": -0.386, "structure_is_by_analogy": true}], "energy_above_that_mixture_meV_per_atom": -9}, "notes_on_the_results": {"notes": ["The relaxed crystal is itself among the listed phases, one from Alexandria.", "No lower state came from starting with parallel or opposed spins."]}, "run_times": {"relaxation_and_ground_state": ["The learned potential PET-MAD, first guess at the structure, which DFT may not use (10 atoms): 11 s on 4 vCPUs (AMD EPYC).", "Our DFT code, r²SCAN single point, 8 runs (10 atoms): from 12 s (196 k-points, light settings) to 29 s (192 k-points, spin-polarised, light settings) on 4 vCPUs (AMD EPYC), summing to 2.7 min.", "Our DFT code, r²SCAN single point, 4 runs (20 atoms, spin-polarised, light settings): from 16 s (98 k-points) to 26 s (96 k-points) on 16 vCPUs (AMD EPYC), summing to 82 s.", "Our DFT code, r²SCAN relaxation (10 atoms, 196 k-points, 4 steps): 23 s on 4 vCPUs (AMD EPYC).", "Our DFT code, r²SCAN relaxation (10 atoms, 432 k-points, 4 steps): 12 s on 16 vCPUs (AMD EPYC).", "Our DFT code, r²SCAN single point with band energies (10 atoms, 256 k-points, bands at 115 k-points): 13 s on 16 vCPUs (AMD EPYC).", "Our DFT code, r²SCAN single point with density of states (10 atoms, 147 k-points, 1,176-point k-mesh for the density of states): 9 s on 16 vCPUs (AMD EPYC).", "Our DFT code, r²SCAN+SOC single point with density of states (10 atoms, 147 k-points, 1,176-point k-mesh for the density of states): 41 s on 16 vCPUs (AMD EPYC).", "Together these used 55 vCPU-minutes."]}}